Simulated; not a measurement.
{"formula": "La2TiPt4Ge3", "space_group": "P-4m2", "property": "plasma frequency and Fermi velocity", "method": {"name": "r²SCAN", "program": "The DFT code and BoltzTraP2 26.3.1", "known_error": "In our tests on 28 metals, its plasma frequencies missed the measured ones by 13% in the median and were mostly too high, most of all in the magnets Fe and FeSn, at 1.7 and 2.6 times the measured."}, "notes": ["BoltzTraP2 interpolated the bands from 2420 irreducible k-points. The sums over the Fermi surface are at 300 K, without spin–orbit coupling. The plasma frequency is Drude's, unscreened. All electrons are taken to have one mean free path λ, which isn't calculated. Correlations that make electrons heavier are left out.", "These are the figures of the magnetic order that is given, and can change much with that order."], "caution": "The crystal's structure or ground state is in some doubt; see the notes after the results.", "values": {"plasma_frequency_eV": 2.84, "rms_fermi_velocity_1e5_m_per_s": 3.12, "resistivity_times_mean_free_path_1e-16_ohm_m2": 21.6, "lowest_plasma_frequency_eV": 1.38, "highest_plasma_frequency_eV": 3.34, "resistivity_times_mean_free_path_along_best_axis_1e-16_ohm_m2": 15.9, "resistivity_times_mean_free_path_along_worst_axis_1e-16_ohm_m2": 76.7}, "structure": {"cell": {"a": 4.352, "c": 10.334}, "sites": [["La", "2g", 0, 0.5, 0.2538], ["Ti", "1a", 0, 0, 0], ["Pt", "1c", 0.5, 0.5, 0.5], ["Pt", "1d", 0, 0, 0.5], ["Pt", "2g", 0, 0.5, 0.8682], ["Ge", "1b", 0.5, 0.5, 0], ["Ge", "2g", 0, 0.5, 0.6289]], "relaxed_in": "r²SCAN", "starting_structure": "a calculated one from the Alexandria database"}, "ground_state": {"method": "r²SCAN", "program": "dft", "energy_above_hull_meV_per_atom": 58, "magnetic_order": "antiferromagnetic", "kind_of_order_is_decided_in_this_method": false}, "notes_on_the_results": {"notes": ["The plasma frequency is 3.34 eV in the ab plane and 1.38 along c, with a root mean square of 2.84. On their own k-mesh, these sums have 0.62 states per eV and atom at the Fermi level.", "The resistivity times λ is 15.9 × 10⁻¹⁶ Ω m² in the ab plane and 76.7 along c, with a harmonic mean of 21.6.", "The remaining notes are on the crystal's structure and ground state.", "The magnetic order is undecided, since the lowest states are too close to rank with confidence. DFT often gives a metal weak moments that the real one lacks, so this one's may not be real."]}, "run_times": {"this_property": ["r²SCAN single point with band energies, 20 runs (20 atoms, 256 k-points, spin-polarised): from 76 s (bands at 40 k-points) to 5.7 min (bands at 320 k-points) on 16 vCPUs (AMD EPYC), summing to 80 min.", "BoltzTraP2, band interpolation and Boltzmann transport, 6 runs (20 atoms, 28 bands): from 4 s (40 irreducible k-points) to 71 s (2,420 irreducible k-points) on 4 vCPUs, summing to 1.8 min.", "Together these used 22 vCPU-hours."]}}